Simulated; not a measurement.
{"formula": "MgB4O5(OH)4·7H2O", "space_group": "P-1", "property": "band gap", "method": {"name": "HSE06, without phonons or spin–orbit coupling, but for the values that name the coupling", "program": "dft", "known_error": "In our tests on crystals of molecules or rare-gas atoms, HSE06's gap was 2 to 4.6 eV narrower than our G₀W₀'s and 3.8 narrower than one measured band gap, though 0.3 above one edge of absorption."}, "notes": ["Coordinates of k are in the reciprocal axes of the conventional cell."], "structure": {"cell": {"a": 7.763, "b": 8.707, "c": 10.455, "alpha": 97.16, "beta": 103.54, "gamma": 108.29}, "sites": [["Mg", "2i", 0.1295, 0.3236, 0.2275], ["H", "2i", 0.0166, 0.1283, 0.3926], ["H", "2i", 0.0541, 0.459, 0.7479], ["H", "2i", 0.0648, 0.7965, 0.3791], ["H", "2i", 0.1088, 0.844, 0.1966], ["H", "2i", 0.1189, 0.8975, 0.9853], ["H", "2i", 0.1421, 1.0033, 0.8744], ["H", "2i", 0.1825, 0.3315, 0.9806], ["H", "2i", 0.1957, 0.2756, 0.492], ["H", "2i", 0.2015, 0.6287, 0.8362], ["H", "2i", 0.214, 0.5051, 0.0643], ["H", "2i", 0.2363, 0.6469, 0.6042], ["H", "2i", 0.2816, 0.8268, 0.1543], ["H", "2i", 0.2965, 0.0987, 0.2041], ["H", "2i", 0.3265, 0.5105, 0.6301], ["H", "2i", 0.3387, 0.5741, 0.427], ["H", "2i", 0.3664, 0.8716, 0.4695], ["H", "2i", 0.4533, 0.2679, 0.2996], ["H", "2i", 0.4686, 0.2677, 0.1098], ["B", "2i", 0.2033, 0.223, 0.7239], ["B", "2i", 0.3088, 0.0354, 0.5889], ["B", "2i", 0.4744, 0.2769, 0.9215], ["B", "2i", 0.4816, 0.6792, 0.3022], ["O", "2i", 0.0264, 0.25, 0.711], ["O", "2i", 0.0747, 0.8951, 0.8883], ["O", "2i", 0.0803, 0.5792, 0.7655], ["O", "2i", 0.1135, 0.2364, 0.3997], ["O", "2i", 0.1354, 0.3878, 0.0438], ["O", "2i", 0.1728, 0.0571, 0.6445], ["O", "2i", 0.204, 0.8967, 0.1514], ["O", "2i", 0.2664, 0.8829, 0.5099], ["O", "2i", 0.2815, 0.2277, 0.8704], ["O", "2i", 0.3389, 0.3477, 0.6806], ["O", "2i", 0.337, 0.5491, 0.332], ["O", "2i", 0.3418, 0.2216, 0.2184], ["O", "2i", 0.337, 0.6101, 0.5898], ["O", "2i", 0.4078, 0.6896, 0.1587], ["O", "2i", 0.4415, 0.7048, 0.9445], ["O", "2i", 0.4802, 0.1583, 0.6097]], "relaxed_in": "r²SCAN+rVV10", "starting_structure": "a calculated one from the Materials Project"}, "values": {"band_gap_eV": 7.15, "gap_type": "direct", "valence_top_at": "Γ", "conduction_bottom_at": "Γ", "least_direct_gap_eV": 7.15, "band_gap_with_spin_orbit_eV": 7.15}, "ground_state": {"method": "r²SCAN+rVV10", "program": "dft", "energy_above_hull_meV_per_atom": 2, "band_gap_eV": 5.79, "magnetic_order": "none"}, "notes_on_the_results": {"notes": ["The valence bands are as high at the zone-boundary point k = (0, 0.5, −0.5), to within 0.01 eV.", "Spin–orbit coupling doesn't change the gap in r²SCAN on this structure, and so is taken not to change HSE06's."]}, "run_times": {"this_property": ["HSE06 single point with band energies (78 atoms, 12 k-points, bands at 6 k-points): 41 s on 32 vCPUs (Intel Xeon).", "r²SCAN single point, 2 runs (78 atoms): 12 s (18 k-points) and 44 s (75 k-points) on 16 vCPUs (Intel Xeon).", "r²SCAN single point with band energies, 2 runs (78 atoms, 18 k-points): 22 s (bands at 16 k-points) and 76 s (bands at 77 k-points) on 16 vCPUs (Intel Xeon).", "r²SCAN+SOC single point with band energies (78 atoms, 18 k-points, with a search for the band edges over many further k-points): 55 s on 16 vCPUs (Intel Xeon).", "Together these used 78 vCPU-minutes.", "Of these, the runs added for a study of the band edges with spin–orbit coupling (methods run: r²SCAN, r²SCAN+SOC) used 56 vCPU-minutes.", "A calculation may also rest on runs that weren't added for it."]}}